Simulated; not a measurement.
{"film": "phosphosilicate glass with one P to eight Si", "gas": "He", "method": "Plane-wave PAW DFT in VASP 6.6.1, at Γ, in fixed periodic cells with one neutral molecule or atom of the gas. The learned potential PET-MAD-S 1.6, with D3, proposed the sites and paths, and chose the optimiser's steps. Any structure here was then relaxed on r²SCAN+rVV10's own forces, with a cutoff of 400 eV and VASP's standard PAW datasets for most non-metals. Those settings also gave the vibrations, and leave multiple bonds such as N₂'s about 1% too long. Energies are single points at those structures, with more accurate datasets and a cutoff of 600 eV, in r²SCAN+rVV10, rev-vdW-DF2, PBE0-D3(BJ) and r²SCAN. The last lacks long-range dispersion, and any of them may prefer another site or path than the first's. Spin is assumed to be absent. Energies have no zero-point or thermal term, unless they say so.", "cells": "The film is modelled by 5 periodic cells, with no surface, which were chosen from 12 for a low energy and a wide gap. Each was built from chosen groups, with no dangling bond, by Wooten, Winer and Weaire's bond switching on our own rough springs, at a chosen 2.2 g/cm³, so its chemistry is assumed, and a deposited film has more defects. The learned potential PET-MAD-S 1.6 then relaxed each, with or without a brief anneal, and kept whichever of 50 or more local disturbances lowered it, and r²SCAN+rVV10 relaxed it to zero stress. This case tried 5 of them, with their atoms relaxed again in VASP.", "check_against_measurements": "This case has no verdict of its own. r²SCAN+rVV10's medians, with zero-point energy, were compared with measurements by marks that were set beforehand. For He, Ne, H₂, O₂, Ar and N₂ in plain, melt-quenched amorphous SiO₂ they're 0.07 eV from silica glass's heats of solution on average, and five bind too strongly. That passes the mark of 0.1 eV, but is 64% of their mean size, so it shows little more than that they're small. SiO₂ of ordinary density that was built by bond switching does the same.", "known_errors": "These are in r²SCAN+rVV10, with percentages of the values' mean size. A case's cells scatter by 0.12 eV (33%) on average, as a standard deviation, so a median of five is itself rough. In cells of 22 films, nearly all of light elements, eight k-points, relaxing at the final settings, or single points in a second code (our DFT code) each moved the value by at most 0.006 eV (under 2%) on average, as did eight copies of the cell with one molecule, in the learned potential. A harder search from another seed found a site more than 0.05 eV lower in 1 of 30 cells, by 0.38 eV (57% of that one).", "film_alone": {"atoms_in_a_cell": {"Si": 32, "P": 4, "O": 74}, "density_g_per_cm3": 2.31, "median_gap_at_Γ_eV": {"r²SCAN+rVV10": 5.77, "rev-vdW-DF2": 5.05, "PBE0-D3(BJ)": 7.79, "r²SCAN": 5.9}}, "definitions": "A cell's energy of solution is that of moving one molecule or atom from the vacuum to the lowest site found in that cell, and is negative where it binds. The gas has to stay whole, with no new covalent bond, though it may bind to a metal's ion, and H₂O, NH₃, HF and H₂ to any cation. The potential relaxed it from dozens of starts in each cell, and r²SCAN+rVV10 from the lowest few of those. A real film also has rare sites that cells so small lack, which could hold the first of a gas more tightly. The gas's vibrations are harmonic, with the film held. One whose force constant is negative or under 0.05 eV/Å² is listed as soft, and is raised to that wherever it's used. The film's strain energy is that of its atoms as they stand, with the gas taken away, minus the relaxed film's. Two of the film's atoms count as bonded up to 0.33 Å beyond their covalent radii's sum, but not a metal to a metal, Si or Ge, nor two cations that only share an edge. A bond is listed as broken or made only if their distance also changes by more than 0.5 Å.", "cells_with_a_value": 5, "median_energy_of_solution_eV": {"r²SCAN+rVV10": -0.04, "rev-vdW-DF2": -0.06, "PBE0-D3(BJ)": -0.05, "r²SCAN": 0.0}, "methods_with_dispersion_agree": {"on_the_sign": true, "spread_eV": 0.02}, "r²SCAN+rVV10's_median_with_the_gas's_zero-point_energy_eV": -0.03, "by_cell": {"cell 1": {"energy_above_the_free_gas_eV": {"r²SCAN+rVV10": -0.04, "rev-vdW-DF2": -0.05, "PBE0-D3(BJ)": -0.05, "r²SCAN": 0.0}, "r²SCAN+rVV10": {"zero-point_energy_above_the_free_gas's_eV": 0.02, "gas's_wavenumbers_per_cm": ["soft", 100, 140], "nearest_contacts_Å": "He···O 2.96, He···O 3.02, He···O 3.03, He···O 3.04, He···O 3.09, He···O 3.18", "gas's_Bader_charge": -0.01, "from_its_centre_to_the_untouched_film's_nearest_atom_Å": 2.95, "film's_largest_move_Å": "O 0.01", "film's_strain_energy_eV": 0.0, "film's_bonds_changed": "none", "film's_atoms_within_4_Å_of_that_centre": "O 0.14 -1.18 2.71; O -2.24 -0.80 1.87; O 1.05 -0.01 -2.84; O 0.85 2.85 -0.61; O 0.41 -2.31 -2.01; O -1.23 1.40 -2.57; O 0.72 2.41 2.02; Si 0.17 3.31 0.79; Si 1.65 -1.50 -2.62; O -1.44 3.07 0.78; O 3.43 -0.49 0.63; Si 0.13 1.16 -3.44; O 2.92 -1.50 -1.63; Si -1.39 -1.15 3.19; O -1.87 -3.00 -0.98; Si -0.32 -3.46 -1.20; O 0.42 -3.75 0.19; Si 2.09 1.93 2.73; O -3.51 1.41 1.27"}}, "cell 2": {"energy_above_the_free_gas_eV": {"r²SCAN+rVV10": -0.04, "rev-vdW-DF2": -0.06, "PBE0-D3(BJ)": -0.05, "r²SCAN": 0.0}, "r²SCAN+rVV10": {"zero-point_energy_above_the_free_gas's_eV": 0.01, "gas's_wavenumbers_per_cm": ["soft", 60, 100], "nearest_contacts_Å": "He···O 3.05, He···O 3.12, He···O 3.17, He···O 3.18, He···O 3.20, He···O 3.20", "gas's_Bader_charge": -0.01, "from_its_centre_to_the_untouched_film's_nearest_atom_Å": 3.04, "film's_largest_move_Å": "O 0.01", "film's_strain_energy_eV": 0.0, "film's_bonds_changed": "none", "film's_atoms_within_4_Å_of_that_centre": "O -2.28 -2.01 0.21; O 2.04 0.78 2.23; O -3.04 0.46 -0.76; O -0.35 -2.75 -1.55; O -0.47 1.31 2.88; O 1.72 2.50 -1.02; O -0.85 2.88 -1.35; O 2.13 0.36 -2.54; Si -1.53 -3.22 -0.53; Si 1.04 1.89 2.90; Si 2.72 1.78 -2.05; Si 0.58 3.62 -1.30; Si -0.51 -2.34 -3.12; O 0.05 -2.90 2.71; O -1.85 -1.42 -3.23"}}, "cell 3": {"energy_above_the_free_gas_eV": {"r²SCAN+rVV10": -0.05, "rev-vdW-DF2": -0.07, "PBE0-D3(BJ)": -0.05, "r²SCAN": -0.01}, "r²SCAN+rVV10": {"zero-point_energy_above_the_free_gas's_eV": 0.01, "gas's_wavenumbers_per_cm": ["soft", "soft", 60], "nearest_contacts_Å": "He···O 3.26, He···O 3.30, He···O 3.31, He···O 3.33, He···O 3.39, He···O 3.42", "gas's_Bader_charge": -0.01, "from_its_centre_to_the_untouched_film's_nearest_atom_Å": 3.26, "film's_largest_move_Å": "O 0.02", "film's_strain_energy_eV": 0.0, "film's_bonds_changed": "none", "film's_atoms_within_4_Å_of_that_centre": "O 2.33 -1.28 -1.89; O 0.66 -3.04 -1.09; O 0.76 -0.26 3.22; O 0.30 2.17 2.51; O -0.39 -3.18 1.09; O -1.44 3.07 -0.36; O 3.29 0.84 -0.68; O 2.67 1.19 1.86; O -1.75 -2.89 -0.94; Si 1.48 1.17 2.97; Si 3.45 -0.74 -0.89; O -0.91 -0.44 -3.52; O 3.35 -1.41 0.60; O -1.88 1.89 -2.59; P -0.53 -3.71 -0.38; Si 1.65 -2.67 -2.35"}}, "cell 4": {"energy_above_the_free_gas_eV": {"r²SCAN+rVV10": -0.04, "rev-vdW-DF2": -0.05, "PBE0-D3(BJ)": -0.04, "r²SCAN": 0.0}, "r²SCAN+rVV10": {"zero-point_energy_above_the_free_gas's_eV": 0.02, "gas's_wavenumbers_per_cm": [70, 110, 140], "nearest_contacts_Å": "He···O 2.98, He···O 2.98, He···O 3.05, He···O 3.06, He···O 3.07, He···O 3.08", "gas's_Bader_charge": -0.01, "from_its_centre_to_the_untouched_film's_nearest_atom_Å": 2.97, "film's_largest_move_Å": "O 0.02", "film's_strain_energy_eV": 0.0, "film's_bonds_changed": "none", "film's_atoms_within_4_Å_of_that_centre": "O 0.82 -1.94 -2.10; O -2.04 2.11 -0.52; O 1.00 -2.86 0.39; O -0.33 0.85 2.92; O -3.04 -0.26 -0.31; O 3.01 0.61 -0.20; O 1.98 1.32 2.09; O 0.06 2.87 1.43; P 0.61 2.01 2.47; Si 0.34 -3.08 -1.09; O 0.49 -1.64 2.82; O -1.26 -2.91 -0.94; Si 0.37 -2.97 1.88; Si -0.50 -0.63 3.60; Si -3.42 1.30 -0.47; Si 3.16 1.65 1.00; O 2.57 -0.10 -2.70; O -1.21 -3.29 1.67"}}, "cell 5": {"energy_above_the_free_gas_eV": {"r²SCAN+rVV10": -0.05, "rev-vdW-DF2": -0.08, "PBE0-D3(BJ)": -0.05, "r²SCAN": -0.01}, "r²SCAN+rVV10": {"zero-point_energy_above_the_free_gas's_eV": 0.01, "gas's_wavenumbers_per_cm": ["soft", 70, 90], "nearest_contacts_Å": "He···O 3.08, He···O 3.13, He···O 3.17, He···O 3.23, He···O 3.28, He···O 3.34", "gas's_Bader_charge": -0.01, "from_its_centre_to_the_untouched_film's_nearest_atom_Å": 3.04, "film's_largest_move_Å": "O 0.20", "film's_strain_energy_eV": 0.0, "film's_bonds_changed": "none", "film's_atoms_within_4_Å_of_that_centre": "O -1.45 -2.23 1.55; O 0.68 2.18 -2.13; O 2.75 0.84 1.34; O -1.93 1.82 -1.84; O -0.58 -0.65 3.16; O 1.11 2.90 1.22; O 0.91 -2.56 -1.93; O -2.42 -2.47 -0.71; Si 2.57 2.34 0.82; P -0.62 -2.19 2.86; Si -0.75 2.11 -2.91; O -1.38 -1.81 -2.99; O 2.71 2.50 -0.78; P 2.26 2.05 -2.21; O 2.78 0.75 -2.57; Si 0.14 -2.20 -3.31"}}}, "run_times": ["r²SCAN+rVV10 relaxation and vibrations of the free gas, in VASP (1 atoms): 45 s on 16 vCPUs (AMD EPYC).", "single points in r²SCAN+rVV10, then rev-vdW-DF2, then r²SCAN, then PBE0-D3(BJ), in VASP, 16 runs (1 to 111 atoms): 185 to 1,997 s each on 16 vCPUs (AMD EPYC, Intel Xeon).", "r²SCAN+rVV10 relaxation of the film alone, in VASP, 5 runs (110 atoms): 235 to 318 s each on 16 vCPUs (AMD EPYC, Intel Xeon).", "the search for sites and paths with the learned potential PET-MAD-S 1.6, 5 runs (111 atoms): 1,493 to 2,511 s each on 16 vCPUs (AMD EPYC).", "r²SCAN+rVV10 relaxation of the gas at a site, in VASP, 20 runs (111 atoms): 147 to 496 s each on 16 vCPUs (AMD EPYC, Intel Xeon).", "r²SCAN+rVV10 search for the saddle at a top, in VASP, 20 runs (111 atoms): 291 to 839 s each on 16 vCPUs (AMD EPYC, Intel Xeon).", "r²SCAN+rVV10 relaxations from both sides of the highest top, in VASP, 5 runs (111 atoms): 868 to 1,780 s each on 16 vCPUs (AMD EPYC, Intel Xeon).", "single points in r²SCAN+rVV10, in VASP, 10 runs (110 atoms): 240 to 647 s each on 16 vCPUs (AMD EPYC, Intel Xeon).", "r²SCAN+rVV10 vibrations of the gas in the held film, in VASP, 10 runs (111 atoms): 266 to 561 s each on 16 vCPUs (AMD EPYC, Intel Xeon)."]}